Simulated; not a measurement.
{"formula": "C13H16N4O7", "space_group": "P-1", "property": "orbital make-up of the electronic states", "method": {"name": "r²SCAN+rVV10, with Löwdin's projections of the states", "program": "our DFT code", "known_error": "In our tests on 61 crystals, our DFT code and VASP agreed within 0.05 eV on a centre and 1 point on a share nine times in ten, but another choice of orbitals often changes a share by 10 to 60% of itself, and typically moves a centre by 0.1 eV, or by 0.3 for an early metal's d and 0.7 for a metal's p."}, "notes": ["Our DFT code projects the states on free atoms' orbitals, made orthogonal by Löwdin's method, and our own script averages over energy, so counts and shares are approximate.", "A shell's centre is the mean energy of the middle 80% of its filled states, over all its element's atoms, and its marks are the means around their 10% and 90% points. Its count includes its share of the bonds, so a formally empty shell has one too.", "Energies are from the valence-band top, and states are counted down to −12 eV. A shell may have gaps between its marks, so its centre is a mean and needn't be a level. Weight in a distant band can pull a mark far out, and the centre too.", "The shares of the highest filled and the lowest empty state are means over any states that are degenerate with them. Those within 0.3 eV can differ, since a flatter band nearby can outweigh that state.", "The rest of the states lies in shells that aren't named, such as most elements' outer s, or in no orbital, as between the atoms.", "The remaining notes are on the crystal's structure and ground state.", "In a crystal of molecules, the gap in r²SCAN+rVV10 was typically 35 to 45% narrower than by G₀W₀ in our tests."], "caution": "Some of these results are doubtful; see the notes after them.", "values": {"filled_shells": {"C 2p": {"electrons_per_atom": 2.5, "centre_eV": -5.36, "lower_mark_eV": -9.7, "upper_mark_eV": -1.3}, "H 1s": {"electrons_per_atom": 0.6, "centre_eV": -6.08, "lower_mark_eV": -10.1, "upper_mark_eV": -2.9}, "O 2p": {"electrons_per_atom": 4.6, "centre_eV": -3.72, "lower_mark_eV": -7.8, "upper_mark_eV": -0.9}, "N 2p": {"electrons_per_atom": 3.8, "centre_eV": -4.65, "lower_mark_eV": -10.1, "upper_mark_eV": -0.8}}, "shares_within_0.3_eV_of_the_valence_band_top_percent": {"N 2p": 50, "C 2p": 41, "O 2p": 8, "H 1s": 1, "the rest": 1}, "shares_within_0.3_eV_of_the_conduction_band_bottom_percent": {"C 2p": 68, "O 2p": 15, "N 2p": 12, "the rest": 4}, "shares_of_the_highest_filled_state_percent": {"N 2p": 55, "C 2p": 36, "O 2p": 7, "H 1s": 1, "the rest": 1}, "shares_of_the_lowest_empty_state_percent": {"C 2p": 54, "N 2p": 25, "O 2p": 16, "the rest": 4}}, "structure": {"cell": {"a": 6.59, "b": 7.768, "c": 14.313, "alpha": 83.39, "beta": 88.45, "gamma": 76.98}, "sites": [["C", "2i", 0.0408, 0.1564, 0.2449], ["C", "2i", 0.1371, 0.1449, 0.4045], ["C", "2i", 0.1425, 0.2348, 0.4839], ["C", "2i", 0.149, 0.365, 0.6598], ["C", "2i", 0.2036, 0.6719, 0.0222], ["C", "2i", 0.2109, 0.7673, 0.0978], ["C", "2i", 0.2266, 0.1316, 0.564], ["C", "2i", 0.2634, 0.3814, 0.9557], ["C", "2i", 0.2667, 0.4874, 0.0366], ["C", "2i", 0.282, 0.6755, 0.1838], ["C", "2i", 0.2961, 0.8794, 0.4813], ["C", "2i", 0.3463, 0.4902, 0.1907], ["C", "2i", 0.4366, 0.3871, 0.2817], ["H", "2i", -0.0179, 0.3916, 0.6458], ["H", "2i", 0.0379, 0.953, 0.7403], ["H", "2i", 0.0467, 0.7395, 0.8051], ["H", "2i", 0.0816, 0.3758, 0.4809], ["H", "2i", 0.1544, 0.7374, 0.9531], ["H", "2i", 0.1654, 0.9114, 0.089], ["H", "2i", 0.1993, 0.1084, 0.2204], ["H", "2i", 0.177, 0.3789, 0.7327], ["H", "2i", 0.2236, 0.4537, 0.6133], ["H", "2i", 0.2932, 0.7446, 0.2444], ["H", "2i", 0.3306, 0.1365, 0.9245], ["H", "2i", 0.3749, 0.8768, 0.6245], ["H", "2i", 0.3739, 0.6469, 0.4247], ["H", "2i", 0.4052, 0.9199, 0.8093], ["H", "2i", 0.4514, 0.6396, 0.5441], ["H", "2i", 0.4966, 0.8778, 0.9073], ["O", "2i", 0.0471, 0.2429, 0.3287], ["O", "2i", 0.2175, 0.4508, 0.8762], ["O", "2i", 0.2429, 0.1823, 0.6476], ["O", "2i", 0.3163, 0.2077, 0.9802], ["O", "2i", 0.3936, 0.9668, 0.8701], ["O", "2i", 0.418, 0.4697, 0.3531], ["O", "2i", 0.4741, 0.7748, 0.7182], ["N", "2i", 0.211, 0.9719, 0.4022], ["N", "2i", 0.3054, 0.9553, 0.5618], ["N", "2i", 0.3381, 0.3979, 0.1186], ["N", "2i", 0.3739, 0.7065, 0.4844]], "relaxed_in": "r²SCAN+rVV10", "starting_structure": "a measured one from the Crystallography Open Database"}, "ground_state": {"method": "r²SCAN+rVV10", "program": "our DFT code", "energy_above_hull_meV_per_atom": 194, "magnetic_order": "none"}, "notes_on_the_results": {"notes": ["What a shell has below the lowest energy that is counted, as in the 2s bands of N, O and F, is left out, so its count can be short. That limit may run through a band here, so the marks and centres of H 1s and N 2p may depend on it.", "The remaining notes are on the crystal's structure and ground state.", "Its volume ends 5% smaller than in the measured structure from which it began. The calculation leaves out thermal and zero-point expansion."]}, "run_times": {"this_property": ["Our DFT code, r²SCAN+rVV10 single point with density of states (80 atoms, 48 k-points, 288-point k-mesh for the density of states): 2.8 min on 16 vCPUs (AMD EPYC)."]}}